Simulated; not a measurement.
{"formula": "La4Te3", "space_group": "I-43d", "property": "plasma frequency and Fermi velocity", "method": {"name": "r²SCAN+rVV10", "program": "The DFT code and BoltzTraP2 26.3.1", "known_error": "In our tests on 28 metals, its plasma frequencies missed the measured ones by 13% in the median and were mostly too high, most of all in the magnets Fe and FeSn, at 1.7 and 2.6 times the measured."}, "notes": ["BoltzTraP2 interpolated the bands from 2360 irreducible k-points. The sums over the Fermi surface are at 300 K, without spin–orbit coupling. The plasma frequency is Drude's, unscreened. All electrons are taken to have one mean free path λ, which isn't calculated. Correlations that make electrons heavier are left out."], "values": {"plasma_frequency_eV": 1.17, "rms_fermi_velocity_1e5_m_per_s": 2.39, "resistivity_times_mean_free_path_1e-16_ohm_m2": 91.4}, "structure": {"cell": {"a": 9.591}, "sites": [["La", "16c", 0.0713, 0.0713, 0.0713], ["Te", "12a", 0.375, 0, 0.25]], "relaxed_in": "r²SCAN+rVV10", "starting_structure": "a calculated one from the Alexandria database"}, "ground_state": {"method": "r²SCAN+rVV10", "program": "dft", "energy_above_hull_meV_per_atom": 31, "magnetic_order": "none"}, "notes_on_the_results": {"notes": ["On their own k-mesh, these sums have 0.29 states per eV and atom at the Fermi level."]}, "run_times": {"this_property": ["r²SCAN+rVV10 single point with band energies, 14 runs (14 atoms, 5×5×5 k-mesh): from 11 s (bands at 16 k-points) to 3.4 min (bands at 1,180 k-points) on 16 vCPUs, summing to 18 min.", "BoltzTraP2, band interpolation and Boltzmann transport, 7 runs (14 atoms): from 2 s (10 bands, 16 irreducible k-points) to 89 s (12 bands, 2,360 irreducible k-points) on 4 vCPUs (Intel Xeon), summing to 2.1 min.", "Together these used 5.0 vCPU-hours."]}}